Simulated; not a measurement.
{"material": "amorphous SiO₂/largely crystalline HfO₂ with an oxide layer of 75% Zr and 25% Sc", "family": "dipole layers between amorphous silica and largely crystalline hafnia", "design": {"dopant": "Zr", "codopant": "Sc", "share": 25}, "added_cations_1e14_per_cm2": {"Sc": 1.81, "Zr": 5.44}, "method": "Learned potentials made this structure. NEP89 quenched the two films, and PET-MAD relaxed them, and then, with every mass set to 25 u, melted the middle of the stack at 5000 K, held it at 3200 K for 4.5 ps, cooled it to 1400 K in 9 ps and then to 100 K, and relaxed it. r²SCAN at 500 eV (PAW, Γ point, dipole correction) then relaxed it for up to 12 steps, towards 0.12 eV/Å. Atoms tagged 0 stayed where the potentials put them, and those tagged 2 moved as one body. The undoped stacks' and crystalline oxides' values were calculated beforehand in the DFT code, with the same PAW files. A threshold shift is the vacuum step of a blank, which is the same stack with a layer of HfO₂, less this stack's.", "check_against_measurements": "This method missed its check: for six elements, differences between mean shifts were 0.32 V off, where 0.25 was allowed and predicting no change gives 0.44. That supports a large change's direction, and not its size. The other quantities are unchecked. Measured with Sc alone, in other stacks: −0.05 V for a whole film of its oxide, with fixed charge taken out (Adachi et al., ECS Transactions 11(4), 157, 2007). No measured shift was compared for Zr.", "limits": "There is no silicon channel, gate metal or fixed charge, and the layer was put at the interface by hand. The potentials have no explicit long-range electrostatics. PET-MAD's energies favour large dipoles more than r²SCAN's do, so it probably exaggerates differences between layers. The slab's free faces can set its gap. The melt's height is fixed by an assumed volume for each oxide, which the added thickness mostly repeats.", "note": "This is one small glass. Its step scatters from glass to glass by 0.6 to 1.2 V, depending on the layer, so only the mean of many is a prediction. A state's shares are as the DFT code divides it among the atoms, and another division would give other shares.", "zero_of_the_shifts": "The blank only adds HfO₂ to HfO₂, which should shift nothing, yet its vacuum step lies 0.26 ± 0.05 V from that of the stack with no layer, for an unknown cause. So the zero of these shifts is unsure by about that much, and those from the blank were mostly more negative than the measured ones. This layer's mean shift is negative from the blank and positive from the stack with no layer, so the calculation doesn't show which way it moves a threshold.", "threshold_shift_of_all_cells_V": {"mean": -0.095, "standard_error": 0.066, "cells": 127, "mean_from_the_stack_with_no_layer": 0.167}, "r2SCAN": {"vacuum_step_hafnia_less_silica_eV": -1.978, "slab_gap_eV": 4.008, "highest_filled_state_shares": {"O": 0.95, "Si": 0.02, "Hf": 0.01, "Sc": 0.0, "Zr": 0.02}, "lowest_empty_state_shares": {"O": 0.38, "Si": 0.0, "Hf": 0.6, "Sc": 0.0, "Zr": 0.01}, "threshold_shift_V": 0.972, "largest_force_left_eV_per_angstrom": 0.872, "dopants": {"Sc": {"effective_coordination_number": 5.67, "oxygen_bond_angstrom": 2.118, "share_of_its_oxygens_on_Si": 0.3, "share_of_its_oxygens_on_Hf": 0.7}, "Zr": {"effective_coordination_number": 4.99, "oxygen_bond_angstrom": 2.063, "share_of_its_oxygens_on_Si": 0.4, "share_of_its_oxygens_on_Hf": 0.52}}, "Si_O_Si_bridges": 41, "oxygens_on_one_Si": 14, "O_O_bonds": 0}, "structure_from_the_learned_potentials": {"cell_angstrom": [10.5, 10.5, 29.0], "elements": "O Si O Si O O O O O O Si O Si O O O O Si O Si O O O Si O O Si O O O O Si Si Si O O Si O Si O O O O O O O Si Si Si O Si O Si Si O Si O O O O Si O Si Si O O O O O O Si O O Hf O O Hf Hf Hf Hf O Hf O O Hf O Hf Hf Hf Hf O Hf O O O Hf O O Hf Hf O O O O O O O O O O O Hf Hf O O O O O Hf O Hf Hf O Hf Hf O O O Hf O O O O O O O Hf O O O O O O O O O O O O O Sc O Zr Zr Zr O Zr O O O Zr O O Sc O O Zr", "tags": "01110011101001001010010001100110000011100011000111010000011110111111101121121222211212222111122112211222212212121121222121121112222112111112121111111111111111111111111", "positions_angstrom": [[3.092, 1.121, 7.63], [10.109, 9.179, 11.033], [5.307, 6.388, 9.758], [5.6, 7.869, 10.364], [2.183, 6.984, 5.838], [3.866, 6.94, 7.879], [1.409, 2.057, 9.775], [9.829, 8.344, 9.674], [3.096, 0.176, 11.758], [9.058, 6.115, 8.548], [3.617, 10.204, 10.301], [5.565, 9.463, 7.471], [1.804, 0.98, 8.595], [0.298, 6.175, 10.742], [3.583, 2.873, 5.816], [0.832, 9.074, 6.477], [9.393, 2.662, 10.468], [8.568, 6.41, 7.037], [2.282, 10.139, 9.377], [7.041, 9.083, 8.033], [3.903, 4.361, 8.113], [3.499, 5.485, 15.09], [1.005, 6.893, 8.15], [4.42, 4.039, 6.598], [9.868, 6.897, 6.148], [5.973, 7.942, 11.939], [8.373, 9.951, 13.338], [9.535, 0.22, 5.469], [8.294, 2.97, 8.098], [1.905, 0.784, 14.532], [4.228, 8.728, 10.263], [8.001, 0.454, 6.002], [0.483, 0.132, 6.204], [3.167, 1.306, 6.025], [6.786, 10.088, 5.264], [8.024, 4.979, 6.415], [3.434, 5.076, 11.888], [8.892, 5.934, 15.29], [8.815, 7.035, 16.429], [7.524, 7.674, 7.279], [7.779, 2.079, 5.823], [0.487, 0.898, 7.65], [6.808, 8.655, 9.577], [0.398, 6.603, 13.613], [7.997, 10.326, 7.531], [5.934, 3.531, 6.805], [3.774, 6.914, 6.235], [8.001, 2.464, 9.633], [5.96, 1.567, 10.578], [0.866, 8.457, 11.784], [7.532, 3.424, 6.747], [4.854, 5.368, 12.554], [3.947, 5.738, 8.986], [5.308, 9.598, 5.874], [4.627, 8.132, 5.523], [0.841, 7.464, 6.626], [4.285, 0.281, 5.457], [7.408, 0.944, 10.009], [6.85, 9.582, 13.772], [10.323, 0.215, 10.682], [0.21, 1.778, 10.874], [4.343, 5.45, 5.771], [10.32, 6.826, 9.31], [5.785, 8.315, 13.498], [6.535, 3.09, 10.148], [2.46, 6.297, 12.436], [3.014, 3.568, 12.367], [3.116, 5.26, 10.281], [8.367, 1.083, 13.239], [1.712, 0.873, 5.392], [0.955, 6.852, 12.12], [2.231, 8.342, 15.928], [3.617, 3.166, 21.73], [3.504, 9.963, 15.424], [2.299, 3.131, 18.125], [8.818, 8.412, 23.684], [1.018, 1.506, 18.155], [10.115, 3.161, 23.312], [2.203, 8.414, 22.211], [4.867, 3.162, 23.314], [6.338, 10.162, 21.922], [6.456, 1.606, 17.931], [7.58, 10.281, 18.073], [8.867, 6.66, 21.726], [8.823, 10.277, 19.676], [8.817, 1.414, 23.684], [10.114, 6.661, 23.312], [10.116, 10.16, 23.313], [7.452, 1.411, 22.208], [1.184, 4.98, 18.446], [2.393, 8.463, 19.954], [3.791, 3.142, 19.528], [5.173, 3.245, 17.948], [8.867, 10.16, 21.727], [3.569, 8.414, 23.687], [6.366, 4.893, 18.233], [0.316, 6.94, 18.935], [3.568, 4.918, 23.688], [2.202, 4.914, 22.212], [3.973, 6.737, 19.539], [4.947, 8.646, 19.519], [0.759, 4.912, 23.734], [3.568, 1.415, 23.687], [8.818, 4.913, 23.685], [1.09, 6.663, 21.923], [10.261, 3.405, 17.854], [8.868, 3.162, 21.726], [6.011, 8.411, 23.732], [10.469, 0.946, 16.48], [6.34, 3.161, 21.923], [7.641, 1.496, 20.029], [4.866, 10.161, 23.313], [8.848, 4.199, 16.263], [4.924, 4.92, 19.758], [6.01, 1.411, 23.735], [8.492, 6.044, 17.771], [1.089, 3.162, 21.925], [1.089, 10.164, 21.924], [7.453, 4.911, 22.209], [4.913, 1.209, 19.302], [2.202, 1.413, 22.212], [9.071, 6.521, 19.708], [8.069, 8.348, 20.003], [7.452, 8.412, 22.209], [3.614, 10.196, 19.572], [2.477, 4.886, 20.068], [2.422, 1.416, 20.071], [3.617, 10.163, 21.728], [4.866, 6.661, 23.312], [6.338, 6.661, 21.922], [3.618, 6.664, 21.728], [7.659, 4.929, 20.002], [10.179, 1.456, 19.647], [0.76, 8.412, 23.736], [7.787, 3.191, 17.998], [9.568, 3.032, 14.906], [9.06, 3.177, 19.609], [0.795, 5.354, 16.454], [9.466, 9.878, 14.564], [0.76, 1.411, 23.736], [2.654, 6.6, 18.036], [6.01, 4.91, 23.734], [5.529, 6.707, 18.032], [6.29, 3.509, 13.992], [4.834, 9.828, 16.898], [7.716, 8.222, 16.495], [6.756, 4.734, 16.235], [4.385, 1.153, 14.502], [2.323, 10.34, 17.899], [4.349, 8.89, 14.014], [9.16, 9.797, 16.612], [10.266, 9.671, 18.438], [10.377, 1.337, 14.371], [3.042, 1.669, 12.974], [1.77, 6.428, 15.121], [5.538, 1.49, 12.129], [5.414, 5.247, 14.512], [6.875, 1.374, 16.031], [4.721, 0.83, 9.809], [0.72, 1.908, 12.435], [6.386, 1.647, 14.064], [10.237, 4.79, 19.955], [8.842, 9.106, 12.064], [6.12, 8.631, 17.785], [10.186, 7.939, 16.546], [6.194, 7.067, 14.406], [1.389, 8.342, 17.916]]}, "structure_after_r2SCAN": {"cell_angstrom": [10.5, 10.5, 29.0], "elements": "O Si O Si O O O O O O Si O Si O O O O Si O Si O O O Si O O Si O O O O Si Si Si O O Si O Si O O O O O O O Si Si Si O Si O Si Si O Si O O O O Si O Si Si O O O O O O Si O O Hf O O Hf Hf Hf Hf O Hf O O Hf O Hf Hf Hf Hf O Hf O O O Hf O O Hf Hf O O O O O O O O O O O Hf Hf O O O O O Hf O Hf Hf O Hf Hf O O O Hf O O O O O O O Hf O O O O O O O O O O O O O Sc O Zr Zr Zr O Zr O O O Zr O O Sc O O Zr", "tags": "01110011101001001010010001100110000011100011000111010000011110111111101121121222211212222111122112211222212212121121222121121112222112111112121111111111111111111111111", "positions_angstrom": [[3.092, 1.121, 7.63], [10.084, 9.252, 10.862], [5.301, 6.382, 9.759], [5.551, 7.895, 10.308], [2.183, 6.984, 5.838], [3.866, 6.94, 7.879], [1.423, 2.119, 9.715], [9.819, 8.396, 9.523], [3.185, 0.138, 11.76], [9.058, 6.115, 8.548], [3.615, 10.208, 10.265], [5.565, 9.463, 7.471], [1.804, 0.98, 8.595], [0.243, 6.244, 10.719], [3.583, 2.873, 5.816], [0.832, 9.074, 6.477], [9.375, 2.746, 10.448], [8.568, 6.41, 7.037], [2.24, 10.159, 9.404], [7.041, 9.083, 8.033], [3.903, 4.361, 8.113], [3.592, 5.616, 14.845], [1.005, 6.893, 8.15], [4.42, 4.039, 6.598], [9.868, 6.897, 6.148], [5.786, 8.089, 11.894], [8.32, 10.033, 13.089], [9.535, 0.22, 5.469], [8.294, 2.97, 8.098], [1.959, 0.895, 14.445], [4.188, 8.733, 10.086], [8.001, 0.454, 6.002], [0.483, 0.132, 6.204], [3.167, 1.306, 6.025], [6.786, 10.088, 5.264], [8.024, 4.979, 6.415], [3.333, 5.124, 11.818], [8.67, 5.839, 15.04], [8.67, 6.998, 16.131], [7.524, 7.674, 7.279], [7.779, 2.079, 5.823], [0.487, 0.898, 7.65], [6.804, 8.659, 9.577], [0.324, 6.841, 13.534], [7.997, 10.326, 7.531], [5.934, 3.531, 6.805], [3.774, 6.914, 6.235], [7.972, 2.532, 9.634], [5.878, 1.71, 10.502], [0.854, 8.571, 11.631], [7.532, 3.424, 6.747], [4.828, 5.347, 12.324], [3.947, 5.738, 8.986], [5.308, 9.598, 5.874], [4.627, 8.132, 5.523], [0.841, 7.464, 6.626], [4.285, 0.281, 5.457], [7.346, 1.038, 10.069], [6.801, 9.752, 13.604], [10.254, 0.295, 10.511], [0.194, 1.834, 10.771], [4.343, 5.45, 5.771], [10.305, 6.857, 9.269], [5.695, 8.503, 13.447], [6.49, 3.199, 10.042], [2.386, 6.365, 12.416], [2.882, 3.65, 12.332], [3.011, 5.346, 10.227], [8.325, 1.162, 12.976], [1.712, 0.873, 5.392], [0.887, 6.983, 12.047], [2.206, 8.491, 15.728], [3.367, 3.259, 21.362], [3.406, 10.23, 15.447], [2.109, 3.21, 17.754], [8.567, 8.506, 23.317], [0.854, 1.599, 17.843], [9.864, 3.254, 22.945], [1.953, 8.507, 21.844], [4.616, 3.255, 22.947], [6.088, 10.255, 21.555], [6.206, 1.616, 17.724], [7.56, 10.417, 17.695], [8.616, 6.754, 21.359], [8.718, 10.393, 19.33], [8.567, 1.508, 23.317], [9.864, 6.754, 22.945], [9.865, 10.254, 22.946], [7.201, 1.505, 21.841], [0.973, 5.035, 18.063], [2.217, 8.622, 19.581], [3.557, 3.238, 19.207], [4.951, 3.263, 17.662], [8.616, 10.254, 21.36], [3.318, 8.508, 23.32], [6.132, 4.955, 17.997], [0.152, 6.997, 18.6], [3.318, 5.011, 23.321], [1.952, 5.008, 21.845], [3.822, 6.866, 19.245], [4.804, 8.755, 19.335], [0.508, 5.005, 23.367], [3.318, 1.508, 23.32], [8.568, 5.006, 23.318], [0.839, 6.757, 21.556], [10.035, 3.471, 17.484], [8.618, 3.255, 21.359], [5.761, 8.504, 23.365], [10.36, 0.952, 16.203], [6.089, 3.254, 21.556], [7.429, 1.554, 19.659], [4.615, 10.254, 22.946], [8.35, 4.03, 15.808], [4.679, 4.996, 19.467], [5.76, 1.504, 23.368], [8.29, 6.074, 17.492], [0.838, 3.255, 21.558], [0.839, 10.257, 21.557], [7.202, 5.005, 21.842], [4.757, 1.424, 19.302], [1.951, 1.506, 21.845], [8.897, 6.589, 19.352], [7.801, 8.453, 19.559], [7.201, 8.505, 21.842], [3.529, 10.33, 19.18], [2.216, 4.939, 19.718], [2.174, 1.463, 19.681], [3.367, 10.256, 21.361], [4.615, 6.754, 22.945], [6.088, 6.754, 21.554], [3.367, 6.758, 21.361], [7.446, 5.028, 19.699], [9.98, 1.568, 19.315], [0.509, 8.505, 23.369], [7.523, 3.303, 17.723], [9.528, 3.041, 14.606], [8.857, 3.286, 19.235], [0.863, 5.484, 16.113], [9.415, 9.929, 14.294], [0.509, 1.504, 23.369], [2.547, 6.698, 17.747], [5.76, 5.004, 23.367], [5.438, 6.844, 17.88], [6.742, 3.688, 13.9], [4.875, 10.292, 17.056], [7.614, 8.244, 16.271], [6.394, 4.873, 16.023], [4.44, 1.355, 14.449], [2.276, 10.49, 17.454], [4.346, 9.096, 14.113], [9.078, 9.773, 16.308], [10.194, 9.741, 18.157], [10.348, 1.393, 14.155], [3.098, 1.733, 12.869], [1.858, 6.583, 14.875], [5.373, 1.791, 12.043], [5.46, 5.378, 14.246], [6.958, 1.715, 15.817], [4.693, 0.867, 9.773], [0.757, 1.899, 12.299], [6.451, 1.799, 13.875], [10.019, 4.875, 19.613], [8.777, 9.148, 11.845], [6.19, 8.708, 17.771], [10.048, 7.918, 16.237], [6.162, 7.216, 14.26], [1.261, 8.39, 17.628]]}, "run_times": ["melt and quench of 2 cells with the learned potential PET-MAD, 64 runs (167 atoms): 2,352 to 5,204 s each on 4 vCPUs (AMD EPYC, Intel Xeon).", "r²SCAN relaxation, 128 runs (167 atoms): 99 to 1,208 s each on 16 vCPUs (AMD EPYC, Intel Xeon).", "HSE06 single point, 4 runs (167 atoms): 460 to 646 s each on 16 vCPUs (AMD EPYC)."]}